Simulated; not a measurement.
{"formula": "SmAsO4", "space_group": "I4_1/amd", "property": "phonon spectrum", "method": {"name": "harmonic phonons by finite displacements in r²SCAN", "program": "Our DFT code for the forces and phonopy 4.13 for the interpolation, with our own scripts for the force constants and sums", "known_error": "In our tests of r²SCAN on insulators without moments, the highest optical frequency at Γ, without any longitudinal shift, was typically 1.3% from the measured one (91 crystals) and the entropy at 298 K 1.2% (62), with nine in ten within about 6 and 4%, but one soft polar mode was 30% too low."}, "notes": ["The force constants are from frozen waves at 4 distinct wavevectors, on a superlattice that is at least 12 Å across.", "The LO–TO splitting is from Born charges and ε∞ found by perturbation theory in our DFT code with r²SCAN.", "The optical frequencies at Γ are without the shift of the longitudinal modes.", "The sums over the modes are given whether or not the crystal survives to each temperature, and leave out anharmonicity and thermal expansion.", "The sums also lack the part of the 4f electrons that are held in the core.", "An instability between the calculated wavevectors could be missed, as could a weak one to a uniform strain.", "The Debye temperature is that of a Debye spectrum with the same mean frequency, and can lie far from the usual one, which rests on the sound waves.", "The dispersion's lines are in the reciprocal axes of the conventional cell, and run from Γ up to the wave that doubles the primitive cell. A point with * is interpolated, which is least sure for the lowest branches, and can make a real mode imaginary. At ζ = 0 the longitudinal modes have their shift for that direction.", "Wavevectors q are in the reciprocal axes of the conventional cell.", "Our tests of these vibrations against measurement had no crystal with a partly filled 4f shell in the core.", "The remaining notes are on the crystal's structure and ground state.", "Sm is calculated as trivalent, with its 4f electrons held in the core, so their moment and levels are left out. Its PAW file is pslibrary's, regenerated with an added f projector that was set by agreement with VASP.", "Sm's empty 4f level may really lie below the conduction band, and narrow the gap.", "The gap in r²SCAN is usually too narrow, unless a real 4f level lies inside it."], "values": {"has_imaginary_modes": false, "highest_frequency_cm-1": 931, "optical_frequencies_at_gamma_cm-1": [89, 108, 108, 134, 160, 160, 176, 176, 188, 230, 234, 239, 240, 240, 292, 292, 330, 337, 337, 398, 422, 422, 438, 478, 483, 786, 786, 811, 811, 841, 860, 866, 877], "highest_longitudinal_frequency_at_gamma_cm-1": 927, "frequencies_at_zone_boundary_cm-1": {"q = (0, 0, 1)": [48, 48, 105, 105, 131, 131, 165, 165, 167, 167, 177, 177, 234, 234, 261, 261, 269, 269, 270, 270, 343, 343, 430, 430, 441, 441, 471, 471, 784, 784, 819, 819, 866, 866, 893, 893], "q = (1/2, 0, 1/2)": [69, 98, 111, 121, 129, 133, 134, 152, 175, 185, 189, 191, 218, 229, 238, 255, 268, 276, 285, 307, 351, 375, 380, 414, 416, 428, 500, 518, 788, 810, 812, 822, 844, 865, 869, 920], "q = (1/2, 1/2, 0)": [90, 90, 117, 117, 140, 140, 146, 146, 166, 166, 171, 171, 239, 239, 241, 241, 256, 256, 289, 289, 372, 372, 411, 411, 447, 447, 474, 474, 801, 801, 850, 850, 860, 860, 874, 874]}, "dispersion_cm-1": {"(ζ, 0, 0)": {"ζ = 0": [0, 0, 0, 89, 108, 108, 134, 160, 160, 176, 188, 218, 230, 234, 239, 240, 240, 292, 292, 330, 337, 394, 398, 422, 422, 438, 478, 483, 786, 811, 811, 841, 861, 866, 877, 893], "ζ = 1/2*": [34, 69, 110, 119, 130, 132, 133, 147, 169, 172, 180, 185, 232, 241, 243, 244, 245, 266, 285, 306, 346, 374, 413, 428, 429, 456, 468, 479, 786, 811, 815, 845, 861, 869, 872, 894], "ζ = 1": [48, 48, 105, 105, 131, 131, 165, 165, 167, 167, 177, 177, 234, 234, 261, 261, 269, 269, 270, 270, 343, 343, 430, 430, 441, 441, 471, 471, 784, 784, 819, 819, 866, 866, 893, 893]}, "(ζ, ζ, 0)": {"ζ = 0": [0, 0, 0, 89, 108, 108, 134, 160, 160, 176, 188, 218, 230, 234, 239, 240, 240, 292, 292, 330, 337, 394, 398, 422, 422, 438, 478, 483, 786, 811, 811, 841, 861, 866, 877, 893], "ζ = 1/4*": [50, 66, 81, 107, 120, 120, 131, 161, 162, 172, 181, 201, 233, 238, 240, 240, 241, 281, 282, 317, 352, 396, 396, 419, 421, 459, 469, 482, 791, 808, 828, 845, 857, 867, 873, 890], "ζ = 1/2": [90, 90, 117, 117, 140, 140, 146, 146, 166, 166, 171, 171, 239, 239, 241, 241, 256, 256, 289, 289, 372, 372, 411, 411, 447, 447, 474, 474, 801, 801, 850, 850, 860, 860, 874, 874]}, "(0, 0, ζ)": {"ζ = 0": [0, 0, 0, 89, 108, 108, 134, 160, 160, 176, 176, 188, 230, 234, 240, 240, 292, 292, 307, 330, 337, 337, 398, 422, 422, 478, 483, 510, 786, 786, 811, 811, 861, 866, 877, 927], "ζ = 1/2*": [67, 67, 97, 97, 119, 133, 133, 156, 166, 190, 190, 198, 211, 240, 242, 249, 249, 296, 296, 311, 347, 347, 400, 413, 413, 433, 504, 519, 788, 788, 810, 810, 847, 868, 870, 930], "ζ = 1": [48, 48, 105, 105, 131, 131, 165, 165, 167, 167, 177, 177, 234, 234, 261, 261, 269, 269, 270, 270, 343, 343, 430, 430, 441, 441, 471, 471, 784, 784, 819, 819, 866, 866, 893, 893]}}, "density_of_states": {"bin_width_cm-1": 50, "percent_of_modes": [1, 5, 15, 13, 10, 11, 3, 5, 9, 4, 2, 0, 0, 0, 0, 4, 9, 8, 2]}, "mean_frequency_cm-1": 384, "mean_frequency_by_element_cm-1": {"Sm": 148, "As": 340, "O": 455}, "debye_temperature_of_the_mean_frequency_K": 737, "widest_gap_cm-1": 265, "branch_groups": [{"branches": 20, "range_cm-1": [0, 330], "kinetic_energy_percent": {"O": 51, "Sm": 29, "As": 19}}, {"branches": 8, "range_cm-1": [337, 519], "kinetic_energy_percent": {"O": 85, "As": 14}}, {"branches": 8, "range_cm-1": [784, 931], "kinetic_energy_percent": {"O": 87, "As": 13}}], "zero_point_energy_meV_per_atom": 71.5, "vibrational_free_energy_meV_per_atom": {"50 K": 71, "100 K": 70, "200 K": 60, "298 K": 43, "600 K": -45, "1000 K": -215}, "vibrational_entropy_J_per_K_mol_atoms": {"50 K": 1.3, "100 K": 5.2, "200 K": 13.4, "298 K": 20.1, "600 K": 34.6, "1000 K": 46.6}, "isochoric_heat_capacity_J_per_K_mol_atoms": {"50 K": 3.1, "100 K": 8.5, "200 K": 15.0, "298 K": 18.5, "600 K": 22.7, "1000 K": 24.0}, "isochoric_specific_heat_at_298_K_J_per_g_K": 0.383, "mean_on_site_force_constant_N_per_m": {"Sm": 236, "As": 797, "O": 263}, "rms_displacement_along_one_axis_at_298_K_Å": {"Sm": 0.067, "As": 0.065, "O": 0.094}, "rms_displacement_along_one_axis_at_0_K_Å": {"Sm": 0.031, "As": 0.034, "O": 0.059}, "rms_displacement_by_axis_at_298_K_Å": {"Sm": {"c": 0.058, "perpendicular to c": 0.071}, "As": {"c": 0.055, "perpendicular to c": 0.07}, "O": {"c": 0.078, "perpendicular to c": 0.101}}}, "structure": {"origin_choice": 2, "cell": {"a": 7.204, "c": 6.389}, "sites": [["Sm", "4a", 0, 0.75, 0.125], ["As", "4b", 0, 0.25, 0.375], ["O", "16h", 0, 0.0706, 0.2048]], "relaxed_in": "r²SCAN", "starting_structure": "a calculated one from the Materials Project"}, "measured": ["The measured highest Raman-active phonon that isn't an LO mode is 879 cm⁻¹, the highest Raman-active mode, at room temperature, by Raman scattering, on a single crystal (Barros de Oliveira, thesis, 2012).", "A measured frequency includes anharmonicity, which a harmonic one leaves out, and a mode that the measurement doesn't see can lie higher."], "ground_state": {"method": "r²SCAN", "program": "our DFT code", "energy_above_hull_meV_per_atom": 0, "magnetic_order_without_4f_moments": "none"}, "notes_on_the_results": {"notes": ["The zone's boundary is listed only where a wave doubles the cell. The softest mode there has 61% of its kinetic energy on Sm, 22% on As and 17% on O, and moves the atoms mostly perpendicular to c. Sm moves furthest."]}, "run_times": {"this_property": ["Our DFT code, r²SCAN single point, 28 runs: from 11 s (12 atoms, 4×4×4 k-mesh) to 38 s (24 atoms, 32 k-points) on 4 vCPUs, summing to 14 min.", "Our DFT code, r²SCAN DFPT permittivity and Born charges with their ground state (12 atoms, 4×4×4 k-mesh): 1.9 min on 4 vCPUs (Intel Xeon).", "phonopy, phonon spectrum and thermal properties from given force constants (12 atoms): 8 s on 4 vCPUs (Intel Xeon).", "phonopy, phonon density of states from given force constants (12 atoms): 4 s on 4 vCPUs (Intel Xeon).", "phonopy, phonon dispersion from given force constants (12 atoms): 1 s on 4 vCPUs (Intel Xeon).", "Together these used 63 vCPU-minutes."]}}